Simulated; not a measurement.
{"formula": "NaTlCdF6", "space_group": "P4_2nm", "property": "electric field gradients and quadrupole couplings", "method": {"name": "r²SCAN", "program": "dft", "known_error": "In our tests on 74 crystals, 83 quadrupole couplings of various elements lay typically 10% from the measured ones, and within 25% four times in five, though small ones can be far off."}, "notes": ["The gradients are for atoms at rest. Vzz is the tensor's principal value of largest size. A coupling is the size of eQVzz/h, for the isotope's tabulated quadrupole moment Q (Stone, IAEA, INDC(NDS)-0833, 2021). A site's number counts its element's sites in the structure's order.", "Spin–orbit coupling is left out, which can move the gradients at and beside Tl. In our tests it moved some heavy elements' by next to nothing, and Bi's in Bi₂Se₃ by over half.", "We haven't compared a gradient at Tl with measurement, so the known error doesn't cover it.", "The remaining notes are on the crystal's structure and ground state.", "The gap of a halide in r²SCAN is typically 25 to 35% too narrow, by our tests."], "values": {"sites": {"Na": {"Vzz_1e21_V_per_m2": 0.62, "asymmetry": 0.38, "Vzz_axis": "at right angles to c", "isotope": "23Na", "quadrupole_coupling_size_MHz": 1.56, "highest_NQR_line_MHz": 0.8}, "Tl": {"Vzz_1e21_V_per_m2": 10.8, "asymmetry": 0.62}, "Cd": {"Vzz_1e21_V_per_m2": 4.97, "asymmetry": 0.29}, "F1": {"Vzz_1e21_V_per_m2": 8.5, "asymmetry": 0.79}, "F2": {"Vzz_1e21_V_per_m2": 10.3, "asymmetry": 0.45}, "F3": {"Vzz_1e21_V_per_m2": 10.4, "asymmetry": 0.43}}}, "structure": {"cell": {"a": 5.107, "c": 10.48}, "sites": [["Na", "2a", 0, 0, 0], ["Tl", "2a", 0, 0, 0.334], ["Cd", "2a", 0, 0, 0.6666], ["F", "4c", 0.1892, 0.1892, 0.4963], ["F", "4c", 0.1939, 0.1939, 0.1747], ["F", "4c", 0.1997, 0.1997, 0.8298]], "relaxed_in": "r²SCAN", "starting_structure": "a calculated one from the Alexandria database"}, "ground_state": {"method": "r²SCAN", "program": "dft", "energy_above_hull_meV_per_atom": 25, "magnetic_order": "none"}, "run_times": {"this_property": ["r²SCAN single point with electric field gradients (18 atoms, 150 k-points): 31 s on 4 vCPUs (Intel Xeon)."]}}